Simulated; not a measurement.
{"formula": "HAs2PO6", "space_group": "P2_1/c", "property": "refractive index and optical absorption", "method": {"name": "r²SCAN+rVV10 by independent particles, moved to HSE06's gap, without excitons, local fields, phonons or spin–orbit coupling", "program": "dft", "known_error": "In our tests on 54 crystals with direct gaps over 1.2 eV, it missed the refractive index measured below the gap by 3% on average, while Abbe numbers were about a quarter too high, and absorption near the edge was often only half the measured."}, "notes": ["Local fields would lower the index and the absorption most for light polarised perpendicular to its layers. In our tests on four layered semiconductors, that index less the one within the layers was 0.2 to 0.6 too high, so a large birefringence may be half the real one, and a small one many times too small or of the wrong sign.", "Coordinates of k are in the reciprocal axes of the conventional cell.", "The remaining notes are on the crystal's structure and ground state.", "The gap in r²SCAN+rVV10 is typically 20 to 30% too narrow, by our tests."], "caution": "The crystal's structure or ground state is in some doubt; see the notes after the results.", "values": {"refractive_index_at_long_wavelengths": 1.78, "electronic_permittivity": 3.16, "refractive_index_at_589_nm": 1.81, "refractive_index_at_589_nm_by_polarisation": {"along b": 1.79, "at 7° from c": 1.8, "nearly perpendicular to the bc plane": 1.83}, "birefringence_at_long_wavelengths": 0.036, "birefringence_at_589_nm": 0.04, "abbe_number": 38, "onset_of_direct_absorption_at_1_per_μm_eV": 5.72, "onset_above_band_gap_eV": 0.28, "onset_of_direct_absorption_at_10_per_μm_eV": 5.85, "direct_absorption_at_589_nm_per_μm": 0, "efficiency_of_an_ideal_solar_cell_0.5_μm_thick_by_direct_absorption_percent": 0.0}, "structure": {"cell": {"a": 4.91, "b": 9.443, "c": 12.59, "beta": 113.31}, "sites": [["H", "4e", 0.1471, 0.1139, 0.263], ["As", "4e", 0.0977, 0.0576, 0.8738], ["As", "4e", 0.2323, 0.0441, 0.6486], ["P", "4e", 0.2868, 0.7549, 0.364], ["O", "4e", -0.1432, 0.1277, 0.587], ["O", "4e", -0.1255, 0.2318, 0.2642], ["O", "4e", 0.2139, 0.4711, 0.7347], ["O", "4e", 0.3022, 0.6179, 0.4338], ["O", "4e", 0.3222, 0.0927, 0.7938], ["O", "4e", 0.6159, 0.7997, 0.3965]], "relaxed_in": "r²SCAN+rVV10", "starting_structure": "a calculated one from the Materials Project"}, "ground_state": {"method": "r²SCAN+rVV10", "program": "dft", "energy_above_hull_meV_per_atom": 49, "magnetic_order": "none"}, "notes_on_the_results": {"notes": ["Every transition is moved up by 0.92 eV, which makes the least direct gap 5.72 eV, as in HSE06. The band gap in HSE06 is 5.44 eV, and without phonons nothing is absorbed between the two.", "The transition across r²SCAN+rVV10's least direct gap, at a point near k = (0.17, 0, −0.06), is allowed: its Kane energy 2|p|²/m is 1.17 eV, as a mean over polarisations.", "Some polarisation reaches 1 per μm at 5.72 eV, and at 5.87 eV all of them do, a spread of 0.15 eV. The first polarisation lies nearly perpendicular to the ab plane and the last along b, 90° apart.", "Up to 13 eV, the mean ε₂, smoothed by 0.1 eV, has peaks of 3.8 at 7.3 eV and 3.6 at 8.5 eV.", "The onsets share the error of HSE06's gap. In our tests on crystals other than halides to which it gave 4 to 6 eV, HSE06 missed 14 measured band gaps by 0.4 eV on average, nearly always too narrow, and 28 edges of absorption by as much, either way.", "The remaining notes are on the crystal's structure and ground state.", "The crystal's relaxation moved far from the starting structure."]}, "run_times": {"this_property": ["HSE06 single point with band energies (40 atoms, 12 k-points, bands at 8 k-points): 42 s on 16 vCPUs (AMD EPYC).", "r²SCAN+rVV10 single point with independent-particle optics (40 atoms, 36 k-points, 18-point k-mesh for the optics, 260 bands, k·p interpolation between the k-points): 50 s on 16 vCPUs (AMD EPYC).", "r²SCAN+rVV10 single point with independent-particle optics (40 atoms, 36 k-points, 1 k-point for the optics, 74 empty bands): 32 s on 16 vCPUs (AMD EPYC).", "Together these used 33 vCPU-minutes."]}}